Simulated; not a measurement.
{"title": "Selective deposition: a molecule's loss from a full layer of OctSH [1-octanethiol] on bare Cu(111), by H₂ [hydrogen]", "notation": "A star marks what is bound to the surface. Where an atom or a bond is called the face's, it may be the layer's.", "scope": "Only a few sorts of loss were searched, and “the by-product” is whatever leaves the layer. The co-reactant has to react within the layer. Any that splits elsewhere on the metal and diffuses in is left out. No other isomer of what leaves was searched.", "series": [{"series": "Selective deposition: a molecule's loss from a layer of OctSH [1-octanethiol] on each surface, by H₂ [hydrogen]", "what_changes": "the surface"}, {"series": "Selective deposition: a molecule's loss from a layer of each inhibitor on bare Cu(111), by H₂ [hydrogen]", "what_changes": "the inhibitor"}, {"series": "Selective deposition: a molecule's loss from a layer of OctSH [1-octanethiol] on bare Cu(111), by each co-reactant", "what_changes": "the co-reactant"}], "method": {"slab": "The slab was cut from the bulk crystal, with 4 atomic layers. The lowest 2 are held at the bulk's places. Its pattern was then repeated in a wider cell. It carries a layer of C₈H₁₇S from OctSH, held by S–Cu bonds (OctSH → C₈H₁₇S* + ½ H₂), with 9 in the cell, or 6.1 per nm². Learned potentials proposed that packing, and it's full by our own criterion. For each sort of loss up to three molecules were tried, from the half that the potential finds better held (or the nearest pairs, for a disulfide), and the easiest is given. A weaker one may go sooner, and the last ones later. For this record DFT relaxed all but the 54 held atoms of the slab's 342 (Cu₁₀₈C₇₂H₁₅₃S₉), in a periodic cell of 13.08 by 13.08 Å at 120° (1.48 nm²) that is 35 Å high.", "dft": "Plane-wave PAW DFT, with a cutoff of 510 eV (around which the plane waves fade out), a 2×2 mesh of k-points shifted from Γ by 0.5 and 0.5 of a step, Gaussian smearing of 0.2 eV and a dipole correction. Each gas is one molecule in a box, at the same cutoff. Structures were converged on r²SCAN+rVV10's own forces, to 0.03 eV/Å unless a doubt says otherwise, by our optimiser, in which a learned potential only chooses the next point. Each energy is then a single point with a search for lower electronic states, magnetic ones included. The values in optB88-vdW, rev-vdW-DF2 and RPBE are such single points on r²SCAN+rVV10's structures, and not those methods' own minima or saddles. RPBE has no dispersion term, so can put a state that dispersion binds, as it does a large adsorbed molecule, far too high.", "search_for_poses": "The bound state is the lowest unreacted one that the searches for reactions met, so only places near the reacting sites were tried.", "search_for_reactions": "The sorts of reaction were chosen by rule, from the molecule's groups and the face's sites. Each was searched with the potential PET-MAD (PET-MAD-S 1.6, learned from r²SCAN without spin), with D3(BJ) added, from many docked starts at a few sites of each kind, by climbing from half-made bonds and by driving them. DFT followed the likeliest paths of the likeliest sorts, going by their tops and by how firmly their products are held. A product is its own path's, and a lower one may lie at another site. A saddle has a negative curvature in DFT, and was followed down on both sides. No barrier was searched for between the gas, the bound state and a path's own start. A lower path, or another reaction altogether, may exist.", "warnings": "The optimiser's points go through the program's interface for dynamics, which can warn of a trajectory's energy whenever the search jumps to an unrelated structure. A real change of electronic state at a given structure shows against its single point, and is then listed as a doubt.", "states": "All of these are r²SCAN+rVV10's, unless a key names another method. An atom's number is its place in the cell, and a bonded neighbour is any atom within about 1.3 times the sum of the covalent radii, which at a saddle can be a mere contact. Energies count from the surface before the step, with any arriving gas far away. An imaginary wavenumber is from DFT's curvature along a direction that the optimiser's model gave, so its size is a lower limit. Where a molecule has no bound empty level, its LUMO is a state of its box. The dipole is the whole cell's, and is positive where its positive end is on top. Lists of vibrations hold the other atoms still, and so can give a smaller imaginary one. Positions are those of the molecule and the atoms that hold it, with the vacuum along +z."}, "known_errors": ["This method's transition states missed our check against measurements: r²SCAN+rVV10 put 18 of 19, mostly of small molecules on silicon and metals, lower against the gas than experiments do, and was off by 0.38 eV on average (76% of their mean size, or 3.7 decades in a rate at 250 °C), and rev-vdW-DF2 by 0.30 eV (59%). A second check judged r²SCAN+rVV10's mean errors by pass marks that we fixed beforehand. Its measurements are mostly of small molecules, and its desorptions mostly of weakly bound ones, near 200 K. The 55 free-energy barriers to desorption from metals were 22% off, mostly too high, which passes, but is no better than guessing one value for all (rev-vdW-DF2 was 30% off, mostly too low, and misses). Without Au and Ag r²SCAN+rVV10's error is 32%, which would miss. The 31 on bare oxides and graphite were 18% off, which passes (rev-vdW-DF2 was 29% off, and misses). The 20 prefactors of desorption were 1.5 decades off, mostly too high, which only just passes, but is no better than guessing one value for all. The 16 free-energy barriers to a first reaction on metals were 26% off, mostly too low, which misses (rev-vdW-DF2 was 26% off, mostly too low, and misses). The 14 free-energy barriers to a layer's decomposition on metals were 51% off, mostly too high, which misses, and is no better than guessing one value for all (rev-vdW-DF2 was 50% off, and misses). The worst was four times too high, in a perfect layer that left its fragments no free site, and 3 more layers gave no value. The 10 chances that a precursor reacts at a collision were 4.2 decades off, too high in 8, which misses, and is no better than guessing one value for all (rev-vdW-DF2 was 4.0 decades off, too high in 8, and misses). About half of those references are our estimates from the dose that saturates a face, whereas the calculation is for its best site. The 12 chances that H₂ or CH₄ reacts at a collision with a metal were 1.6 decades off, too high in 12, which passes (rev-vdW-DF2 was 1.0 decades off, too high in 10, and passes). The 43 full layers' densities were 27% off, which misses. On metals the outcome was right for 42 of 43 molecules that react on heating, and 18 of 27 that leave whole, which misses. Another 5 of its slowest cases hadn't ended. No rate was checked for a precursor of Mo, Ru or Hf, on a native oxide, or for any precursor on a layer.", "Outside the rates, energies are electronic ones, extrapolated to no smearing, with no zero-point, thermal or entropy terms and no spin–orbit coupling. They hold for this slab and coverage, and the slab's size wasn't varied for this case.", "The layer is one small, perfect patch, and its neighbours' rearranging adds noise to every energy. A molecule beside a gap, a step or an earlier loss may go much sooner. One that has made further bonds to the face or to its neighbours, which this layer leaves out, may go much later.", "These are calculated steps on ideal slabs, and no forecast of whether or where a film grows, even where the methods agree. A rule that we built on such steps called 22 of 50 published cases of selective deposition rightly (44%), where always saying “no selectivity” gets 25."], "reactions": [{"sort": "the group's replacement by the co-reactant", "equation": "C₈H₁₇S* + H₂ → OctSH + H*", "reacting_bonds": {"where_the_path's_search_began": "at a Cu atom bonded to nine Cu and one S, for the second molecule that was tried", "bonds_to_form": ["H344–S143"], "bonds_to_break": ["H343–H344"], "pairs_that_the_search_drew_together": ["H343–Cu83"], "bonds_free_to_break_or_stay": ["S143–Cu83", "S143–Cu86", "S143–Cu103"]}, "outcome": "One saddle was found on the path. The product has a lower form, which a learned potential found and DFT relaxed, and the way to it wasn't calculated.", "values": [{"quantity": "energy of the highest saddle, from the reactants apart", "eV": {"r²SCAN+rVV10": 1.19, "optB88-vdW": 1.24, "rev-vdW-DF2": 1.19, "RPBE": 1.45}, "agreement": "The slab's 3 methods with dispersion agree on the sign, and span 0.05 eV, or 4% of r²SCAN+rVV10's value. RPBE, without dispersion, has the same sign as r²SCAN+rVV10."}, {"quantity": "largest rise to a saddle on the path itself", "definition": "The energy of the saddle less that of the path's start. That minimum lies above the reactants apart, so the rise from the gas is larger.", "eV": {"r²SCAN+rVV10": 0.83, "optB88-vdW": 0.87, "rev-vdW-DF2": 0.8, "RPBE": 0.63}, "agreement": "The slab's 3 methods with dispersion span 0.07 eV, or 8% of r²SCAN+rVV10's value."}, {"quantity": "reaction energy with all the products on the surface, from the reactants apart", "eV": {"r²SCAN+rVV10": 0.74, "optB88-vdW": 0.77, "rev-vdW-DF2": 0.75, "RPBE": 0.99}, "agreement": "The slab's 3 methods with dispersion agree on the sign, and span 0.03 eV, or 4% of r²SCAN+rVV10's value. RPBE, without dispersion, has the same sign as r²SCAN+rVV10."}, {"quantity": "reaction energy with the by-product in the gas, from the reactants apart", "eV": {"r²SCAN+rVV10": 2.4, "optB88-vdW": 2.6, "rev-vdW-DF2": 2.11, "RPBE": -1.31}, "agreement": "The slab's 3 methods with dispersion agree on the sign, and span 0.49 eV, or 20% of r²SCAN+rVV10's value. RPBE, without dispersion, has the opposite sign to r²SCAN+rVV10."}, {"quantity": "the same, with the product in its settled form", "eV": {"r²SCAN+rVV10": 2.12, "optB88-vdW": 2.39, "rev-vdW-DF2": 1.88, "RPBE": -1.51}, "agreement": "The slab's 3 methods with dispersion agree on the sign, and span 0.51 eV, or 24% of r²SCAN+rVV10's value. RPBE, without dispersion, has the opposite sign to r²SCAN+rVV10."}, {"quantity": "desorption energy of the by-product, which includes the surface's relaxation afterwards, with no barrier searched for", "eV": {"r²SCAN+rVV10": 1.66, "optB88-vdW": 1.84, "rev-vdW-DF2": 1.36, "RPBE": -2.3}, "agreement": "The slab's 3 methods with dispersion agree on the sign, and span 0.48 eV, or 29% of r²SCAN+rVV10's value. RPBE, without dispersion, has the opposite sign to r²SCAN+rVV10."}], "states": [{"state": "the path's start", "is": "a minimum", "energy_eV": 0.36, "lengths_Å": {"H344–S143": 3.16, "H343–H344": 0.74, "H343–Cu83": 4.68, "S143–Cu83": 2.26, "S143–Cu86": 2.32, "S143–Cu103": 2.35}, "bonded_neighbours_Å": {"Cu83": "S143 2.26, 9 Cu at 2.46 to 2.61", "Cu86": "S143 2.32, 9 Cu at 2.47 to 2.56", "Cu103": "S143 2.35, 9 Cu at 2.47 to 2.61", "S143": "C142 1.85, Cu83 2.26, Cu86 2.32, Cu103 2.35", "H343": "H344 0.74", "H344": "H343 0.74"}, "bader_charges_e": {"Cu83": 0.13, "Cu86": 0.13, "Cu103": 0.13, "S143": -0.47, "H343": 0.04, "H344": -0.05, "sum over the atoms from the gas": -0.01}, "work_function_eV": 2.97, "dipole_e_Å": 1.61}, {"state": "the saddle", "is": "a saddle", "energy_eV": 1.19, "lengths_Å": {"H344–S143": 1.62, "H343–H344": 1.11, "H343–Cu83": 2.93, "S143–Cu83": 2.56, "S143–Cu86": 2.28, "S143–Cu103": 2.94}, "angles_deg": {"H343–H344–S143": 156, "Cu83–S143–H344": 78, "Cu86–S143–H344": 93, "Cu103–S143–H344": 38}, "imaginary_wavenumber_per_cm": 1095, "bonded_neighbours_Å": {"Cu83": "9 Cu at 2.42 to 2.57, S143 2.56", "Cu86": "S143 2.28, 9 Cu at 2.46 to 2.55", "Cu103": "H343 1.63, 9 Cu at 2.44 to 2.57", "S143": "H344 1.62, C142 1.83, Cu86 2.28, Cu83 2.56", "H343": "Cu103 1.63", "H344": "S143 1.62"}, "bader_charges_e": {"Cu83": 0.06, "Cu86": 0.11, "Cu103": 0.1, "S143": -0.33, "H343": -0.27, "H344": 0.15}, "work_function_eV": 2.91, "dipole_e_Å": 1.66}, {"state": "the path's end", "is": "a minimum", "energy_eV": 0.74, "lengths_Å": {"H344–S143": 1.35, "H343–H344": 2.29, "H343–Cu83": 2.91, "S143–Cu83": 2.64, "S143–Cu86": 2.33, "S143–Cu103": 2.96}, "bonded_neighbours_Å": {"Cu83": "9 Cu at 2.45 to 2.52, S143 2.64", "Cu86": "S143 2.33, 9 Cu at 2.46 to 2.55", "Cu103": "H343 1.64, 9 Cu at 2.42 to 2.53", "S143": "H344 1.35, C142 1.83, Cu86 2.33, Cu83 2.64", "H343": "Cu103 1.64, Cu98 1.68, Cu102 1.77", "H344": "S143 1.35"}, "bader_charges_e": {"Cu83": 0.05, "Cu86": 0.1, "Cu103": 0.09, "S143": -0.03, "H343": -0.3, "H344": -0.01}, "work_function_eV": 2.82, "dipole_e_Å": 1.74, "other_bonds_since_the_reactants": "Cu98–H343, Cu102–H343 and Cu103–H343 formed"}, {"state": "the surface after the step", "is": "a minimum", "lengths_Å": {"H343–Cu83": 2.87}, "bonded_neighbours_Å": {"Cu83": "9 Cu at 2.46 to 2.50", "Cu86": "9 Cu at 2.43 to 2.55", "Cu103": "H343 1.67, 9 Cu at 2.46 to 2.55", "H343": "Cu98 1.66, Cu103 1.67, Cu102 1.79"}, "bader_charges_e": {"Cu83": 0.0, "Cu86": 0.03, "Cu103": 0.08, "H343": -0.3}, "work_function_eV": 3.11, "dipole_e_Å": 1.5, "other_bonds_since_the_reactants": "Cu98–H343, Cu102–H343 and Cu103–H343 formed, and Cu92–S169 and Cu98–S221 parted"}, {"state": "the leaving gas", "is": "a molecule of C₈H₁₈S", "lengths_Å": {"H344–S143": 1.34}, "bonded_neighbours_Å": {"S143": "H344 1.34, C142 1.82", "H344": "S143 1.34"}, "bader_charges_e": {"S143": 0.0, "H344": -0.06}, "homo_lumo_gap_eV": {"r²SCAN+rVV10": 5.36}}, {"state": "the settled product", "bonded_neighbours_Å": {"Cu83": "H343 1.73, 9 Cu at 2.44 to 2.52", "Cu86": "H343 1.74, 9 Cu at 2.45 to 2.57", "Cu103": "H343 1.73, 9 Cu at 2.44 to 2.53", "H343": "Cu103 1.73, Cu83 1.73, Cu86 1.74"}, "bader_charges_e": {"Cu83": 0.1, "Cu86": 0.12, "Cu103": 0.1, "H343": -0.31}, "work_function_eV": 3.07, "dipole_e_Å": 1.54}], "vibrations_at_its_top": {"method": "r²SCAN+rVV10, harmonic, with imaginary wavenumbers written as negative", "moving_atoms": "C8H19S", "zero_point_energy_less_the_reactants_eV": 0.02, "wavenumbers_per_cm": [3086, 3084, 3071, 3046, 3039, 3029, 3027, 3017, 3007, 3004, 3001, 2998, 2997, 2989, 2985, 2978, 2976, 1530, 1496, 1490, 1487, 1481, 1472, 1463, 1459, 1459, 1434, 1397, 1388, 1387, 1368, 1335, 1332, 1328, 1320, 1309, 1292, 1278, 1245, 1237, 1205, 1200, 1154, 1138, 1082, 1079, 1076, 1066, 1050, 1031, 1010, 1004, 936, 902, 900, 842, 783, 764, 743, 733, 730, 704, 491, 455, 393, 372, 303, 267, 252, 206, 191, 188, 168, 150, 139, 135, 112, 106, 101, 81, 77, 69, 61, -1098]}, "positions_Å": {"the saddle": "Cu83 -1.46 2.56 12.02; Cu86 0.72 1.26 12.16; Cu103 -1.47 -0.01 12.07; C135 -0.03 1.24 24.46; C136 0.81 1.22 23.19; C137 -0.04 1.22 21.93; C138 0.77 1.19 20.64; C139 -0.08 1.21 19.39; C140 0.73 1.17 18.11; C141 -0.14 1.26 16.86; C142 0.70 1.24 15.60; S143 -0.31 1.71 14.15; H144 0.61 1.24 25.36; H145 -0.68 0.36 24.52; H146 -0.66 2.12 24.51; H147 1.48 2.09 23.17; H148 1.46 0.34 23.18; H149 -0.69 2.11 21.92; H150 -0.72 0.36 21.94; H151 1.42 0.31 20.64; H152 1.46 2.06 20.63; H153 -0.72 2.10 19.39; H154 -0.78 0.36 19.41; H155 1.44 2.00 18.11; H156 1.33 0.26 18.08; H157 -0.86 0.44 16.84; H158 -0.73 2.19 16.89; H159 1.15 0.27 15.40; H160 1.50 1.98 15.63; H343 -2.36 0.15 13.42; H344 -1.45 0.59 13.90", "the surface after the step": "Cu83 -1.45 2.50 12.08; Cu86 0.69 1.26 12.10; Cu98 -3.62 1.26 12.14; Cu102 -3.61 -1.20 12.29; Cu103 -1.44 0.04 12.12; H343 -2.79 0.17 13.09"}}], "notes_on_the_results": {"doubts": ["No bound state of the whole molecule was found."]}, "run_times": ["r²SCAN+rVV10 relaxation, with the learned potential PET-MAD choosing the steps, 6 runs (317 to 344 atoms): 172 to 1,285 s each on 32 vCPUs (AMD EPYC, Intel Xeon).", "r²SCAN+rVV10 single point, with a search for lower electronic states, 9 runs (317 to 344 atoms): 918 to 3,421 s each on 32 vCPUs (AMD EPYC, Intel Xeon).", "r²SCAN+rVV10 relaxation of a molecule in the DFT code, with the learned potential PET-MAD choosing the steps, 2 runs (2 to 27 atoms): 15 to 112 s each on 8 vCPUs (AMD EPYC, Intel Xeon).", "r²SCAN+rVV10 single point of a molecule in the DFT code, with a search for lower electronic states, 2 runs (2 to 27 atoms): 15 to 136 s each on 8 vCPUs (AMD EPYC, Intel Xeon).", "search for the step's paths with the learned potential PET-MAD and D3(BJ) (344 atoms): 7,077 s on 32 vCPUs (AMD EPYC).", "r²SCAN+rVV10 search for saddles and their ends in the DFT code, with the learned potential PET-MAD choosing the steps (344 atoms): 3,414 s on 32 vCPUs (Intel Xeon).", "anneals by molecular dynamics, and relaxations with a learned potential, and not DFT (317 atoms): 65 s on one shared H100.", "rev-vdW-DF2 single point, with a search for lower electronic states, 2 runs (317 to 342 atoms): 568 to 1,126 s each on 32 vCPUs (AMD EPYC, Intel Xeon).", "optB88-vdW single point, with a search for lower electronic states, 2 runs (317 to 342 atoms): 594 to 1,164 s each on 32 vCPUs (AMD EPYC, Intel Xeon).", "RPBE single point, with a search for lower electronic states, 2 runs (317 to 342 atoms): 664 to 667 s each on 32 vCPUs (AMD EPYC, Intel Xeon).", "rev-vdW-DF2 single point of a molecule in the DFT code, with a search for lower electronic states, 2 runs (2 to 27 atoms): 9 to 33 s each on 8 vCPUs (AMD EPYC).", "optB88-vdW single point of a molecule in the DFT code, with a search for lower electronic states, 2 runs (2 to 27 atoms): 10 to 32 s each on 8 vCPUs (AMD EPYC).", "RPBE single point of a molecule in the DFT code, with a search for lower electronic states, 2 runs (2 to 27 atoms): 5 to 40 s each on 8 vCPUs (AMD EPYC, Intel Xeon).", "rev-vdW-DF2 single points on 4 structures in the DFT code, with a search for lower electronic states (344 atoms): 4,602 s on 32 vCPUs (Intel Xeon).", "optB88-vdW single points on 4 structures in the DFT code, with a search for lower electronic states (344 atoms): 2,829 s on 32 vCPUs (AMD EPYC).", "RPBE single points on 4 structures in the DFT code, with a search for lower electronic states (344 atoms): 7,229 s on 32 vCPUs (Intel Xeon).", "r²SCAN+rVV10 force constants by finite differences in the DFT code, 7 runs (317 to 344 atoms): 301 to 8,314 s each on 32 vCPUs (AMD EPYC, Intel Xeon).", "r²SCAN+rVV10 force constants by finite differences in the DFT code, 2 runs (2 to 27 atoms): 29 to 2,832 s each on 8 vCPUs (AMD EPYC, Intel Xeon)."]}